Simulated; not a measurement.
{"formula": "Hf2Au", "space_group": "I4/mmm", "property": "relaxed structure and ground state", "method": {"name": "r²SCAN+D4", "program": "dft", "in_general": "The crystal is relaxed with density functional theory in a plane-wave PAW code, using r²SCAN+D4, with spin. That is r²SCAN, a meta-GGA functional, with the D4 correction for dispersion forces. DFT starts from a learned potential's guess (PET-MAD or PET-OMat) where that lies near the starting structure, and from the starting structure too where the guess goes far. A few collinear magnetic orders are tried wherever a moment survives, and the relaxation keeps the starting symmetry unless such an order lowers it. All this is at 0 K, for perfectly ordered crystals, without zero-point energy, spin–orbit coupling or a Hubbard U. D4 adds an attraction between pairs of atoms, whose strength goes by their elements, their numbers of neighbours and their estimated charges, and a term for triples. For many elements the pairs' strength can change abruptly with the number of neighbours, which put steps of up to 40 meV per atom in the energies of their measured crystals as we scaled the cells. Such steps turned up with Be, Na, Mg, K, Ca, Cr, Mn, Fe, Co, Ni, Rb, Sr, Tc, Ru, Pd, In, Sn, Cs, Ba, Eu, Re, Os, Tl and Pb, though seldom with some of them. Smaller ones, of up to about 7 meV per atom, also turned up with some of the other elements, most often Mo and W."}, "structure": {"cell": {"a": 3.223, "c": 11.658}, "sites": [["Hf", "4e", 0, 0, 0.338], ["Au", "2a", 0, 0, 0]], "relaxed_in": "r²SCAN+D4", "starting_structure": "a measured one from the Crystallography Open Database", "before_relaxation": {"space_group": "I4/mmm", "cell": {"a": 3.231, "c": 11.606}, "sites": [["Hf", "4e", 0, 0, 0.34], ["Au", "2a", 0, 0, 0]]}}, "values": {"volume_Å3_per_atom": 20.19, "density_g_per_cm3": 15.19, "formation_energy_eV_per_atom": -0.451, "band_gap_eV": 0.0, "magnetic_order": "none"}, "measured": ["Measured at an unlisted temperature: a = 3.231 Å and c = 11.606 Å (Transactions of the Metallurgical Society of AIME 224, 195, 1962; COD 1510176). The relaxed volume is 0.1% smaller. In the measured cell, the relaxed fractional coordinates put every atom within 0.03 Å of its measured place."], "notes_on_the_results": {"notes": ["Relaxed Hf₂Au: space group I4/mmm, 3 atoms in the primitive cell, 20.19 Å³ per atom, 15.19 g/cm³", "Neighbours: Hf has 4 Au at 2.96 Å and 9 Hf (4 at 3.07, 4 at 3.22 and 1 at 3.78 Å). Au has 8 Hf at 2.96 Å and 4 Au at 3.22 Å [cuboctahedron].", "Formation energy: −0.451 eV per atom, from hcp Hf (space group P6_3/mmc) and fcc Au (space group Fm-3m).", "Magnetism: no moments. No lower state came from starting with parallel spins.", "Band gap (r²SCAN+D4): none, so it is a metal. The density of states at the Fermi level, averaged over about 0.1 eV, is 0.28 per eV per atom."]}, "run_times": {"this_calculation": ["r²SCAN+D4 single point, 4 runs (3 atoms): from 4 s (512 k-points, light settings) to 7 s (512 k-points, spin-polarised, light settings) on 4 vCPUs (AMD EPYC), summing to 24 s.", "r²SCAN+D4 relaxation (3 atoms, 800 k-points, 5 steps): 9 s on 4 vCPUs (AMD EPYC).", "r²SCAN+D4 relaxation (3 atoms, 3,456 k-points, 4 steps): 10 s on 16 vCPUs (Intel Xeon).", "r²SCAN+D4 single point with band energies (3 atoms, 800 k-points, bands at 278 k-points): 10 s on 4 vCPUs (AMD EPYC).", "Together these used 5.5 vCPU-minutes."]}}